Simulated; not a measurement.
{"formula": "Sr3Au2Bi2", "space_group": "C2/m", "property": "optical response and colour of a metal", "method": {"name": "r²SCAN+rVV10", "program": "dft", "known_error": "In our tests on 21 metals, its reflectance near 633 nm missed the measured one by 4 percentage points in the median, but by 19 to 28 in copper, TiN and AuAl₂, and in an earlier test by 38 in VN."}, "notes": ["The spectrum is that of independent particles, without local fields or spin–orbit coupling. The free electrons' damping isn't calculated, but taken as 0.1 eV. The transitions between bands are smeared by 0.1 eV, and their lifetimes, which would smooth peaks and dips, are left out.", "A reflectance is a flat surface's at normal incidence, and the colour is that of its mirror reflection in daylight. They and ε are means over polarisations. The film is free-standing and has that mean ε, and the sunlight is AM1.5G. The sphere is far smaller than the wavelength, and a value for a range is a mean over photon energy. The dip is the lowest clear local minimum from 390 to 750 nm, and its place is only rough.", "r²SCAN+rVV10 puts the filled d bands of Au too high, so any transitions from them begin too low, in a true metal by some tenths of an eV.", "The lowest plasmon is taken as the first energy at which ε₁ rises through zero with an ε₂ under 2, or under 5 if that zero is sharp. The strongest peak of energy loss can lie far higher. Over 8 eV ε₁ often grazes zero, so the plasmon can be many eV wide, and another zero could have counted. Its energy hasn't been tested against measurement."], "values": {"unscreened_plasma_energy_of_free_electrons_eV": 3.24, "least_unscreened_plasma_energy_over_polarisations_eV": 1.59, "polarisation_of_plasmon_and_onset": "in the direction in which the crystal conducts best", "lowest_plasmon_eV": 10.56, "interband_onset_eV": null, "reflectance_percent": {"450 nm": 50, "550 nm": 37, "633 nm": 34, "650 nm": 34}, "permittivity_at_633_nm": {"ε1": 7.8, "ε2": 8.3}, "dip_in_reflectance": {"wavelength_nm": 660, "reflectance_percent": 33}, "interband_ε2": {"0.5 eV": 12, "0.75 eV": 6.6, "1 eV": 7.3, "1.25 eV": 11, "1.5 eV": 11, "2 eV": 8.5, "3 eV": 8.1, "5 eV": 5.9}, "colour_CIELAB": {"L*": 68, "a*": 0, "b*": -12, "C*": 12}, "sunlight_absorbed_by_an_opaque_piece_percent": 57, "daylight_through_a_10_nm_film_percent": 35, "width_of_hyperbolic_range_eV": 0.4, "absorption_of_a_small_sphere_in_water_um2_per_um3": {"400 to 700 nm": 16, "700 to 1350 nm": 9.8}, "mean_interband_ε2_from_800_to_2500_nm": 9.3}, "structure": {"cell": {"a": 11.818, "b": 4.77, "c": 8.155, "beta": 108.87}, "sites": [["Sr", "2a", 0, 0, 0], ["Sr", "4i", 0.1664, 0, 0.6554], ["Au", "4i", 0.3101, 0, 0.0557], ["Bi", "4i", 0.4517, 0, 0.6692]], "relaxed_in": "r²SCAN+rVV10", "starting_structure": "a calculated one from the Alexandria database"}, "ground_state": {"method": "r²SCAN+rVV10", "program": "dft", "energy_above_hull_meV_per_atom": 56, "magnetic_order": "none"}, "notes_on_the_results": {"notes": ["The free electrons' plasma energy is 3.24 eV (4.2 at 20° from c, 3.4 along b and 1.6 at 39° from a). The plasmon is given for light polarised in the direction in which the crystal conducts best. That polarisation's ε₁ first rises through zero at 1.13 eV, but with an ε₂ of 11 that is too damped to count as a plasmon. The lowest zero that is sharp, or has little loss, is the plasmon at 10.56 eV.", "Up to 8 eV, the mean ε₂ of the transitions between bands has local peaks of 13 at 1.4 eV, 17 at 2.6 eV and 9.9 at 3.8 eV. For light polarised in the direction in which the crystal conducts best, the ε₂ of the transitions between bands is already over 1 at 0.3 eV, the lowest energy that is looked at, so no onset is given. A clear window, in which it stays under 1 just above the plasmon, is looked for only where the plasmon lies under 5 eV.", "At 633 nm, by axis, ε is 2.4 + 8.0i at 17° from c, 7.8 + 5.1i along b and 13 + 12i at 36° from a. Depending on the polarisation, the reflectance runs from 28 to 41%, a contrast of 13 points.", "Between 0.5 and 5 eV, a small sphere of it in water absorbs with its most prominent peak at 3.12 eV, where its cross-section for each volume is 37 μm² per μm³ and ε is −2.2 + 5.3i for the polarisation that absorbs most. By 5 eV that cross-section has risen further, to 72. The sphere's plasmon needs ε₁ near −3.5 and a small ε₂.", "From 0.56 eV to 0.96 eV the crystal is hyperbolic: ε₁ is negative for one polarisation and positive for another, and in both larger in size than ε₂. The loss matters least at 0.73 eV, where ε is −21 + 10i at 19° from c and 14 + 7.2i at 38° from a. Its lower end is set by the positive ε₁, and just beyond it ε is 11 + 11i at 39° from a. Its upper end is set by the negative ε₁, and just beyond it ε is −4.4 + 4.8i along b."]}, "run_times": {"this_property": ["r²SCAN+rVV10 single point with independent-particle optics (7 atoms, 288 k-points, 124 bands, k·p interpolation between the k-points): 30 s on 16 vCPUs (AMD EPYC)."]}}